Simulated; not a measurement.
{"formula": "La8CuGe5", "space_group": "I-4", "property": "relaxed structure and formation energy", "method": {"name": "r²SCAN", "program": "dft", "known_error": "On alloys and other crystals with few anions or none in our tests, it missed measured formation enthalpies by 0.05 eV per atom and volumes by 1.5% on average. Its competing phases and elements may have used any of our builds. Put on one zero, their energies agreed within 0.13 meV per atom in nine of ten, but about one magnetic run in fifty ended in another state."}, "notes": ["A learned potential took the relaxation's first steps, and DFT finished it. No distortion of lower symmetry was looked for, except any that an order of spins or orbitals brings, so the crystal may be unstable against one.", "The hull is built from a list of measured and predicted phases of these elements, in the same method. Most of those were relaxed by a learned potential and then loosely by DFT, which in a few left the potential's cell as it was.", "In our tests the cohesive energies of 22 transition metals missed by 0.4 eV per atom on average, and a compound carries its elements' errors in proportion.", "The states at the Fermi level are averaged over about 0.1 eV.", "A label such as La1 counts that element's sites, in the structure's order.", "The formation energy is relative to double hcp La, fcc Cu and diamond Ge.", "Our list of phases has no other structure of this formula, so none was compared."], "values": {"formation_energy_eV_per_atom": -0.794, "energy_above_hull_meV_per_atom": 42, "cohesive_energy_eV_per_atom": 4.7, "band_gap_eV": 0.0, "states_at_fermi_level_per_eV_per_atom": 0.68, "unenhanced_sommerfeld_coefficient_mJ_per_K2_per_mol_of_atoms": 1.59, "density_g_per_cm3": 6.25, "volume_Å3_per_atom": 29.17, "magnetic_order": "none", "dimensions_of_bonding": 3, "is_polar": false, "nearest_neighbours_Å": {"La–Cu": 3.04, "La–Ge": 3.05}, "neighbours": {"La1": "1 Cu at 3.04 Å, 5 Ge at 3.06 to 3.44 Å and 5 La at 3.55 to 4.07 Å", "La2": "5 Ge at 3.05 to 3.38 Å, 1 Cu at 3.51 Å and 5 La at 3.55 to 4.07 Å", "Cu": "8 La (4 at 3.04 and 4 at 3.51 Å)", "Ge1": "8 La (4 at 3.05 and 4 at 3.44 Å)", "Ge2": "8 La at 3.06 to 3.41 Å"}, "lowest_mixture_of_other_formulas": [{"formula": "La4Ge3", "space_group": "I-43d", "share_of_atoms": 0.778, "formation_energy_eV_per_atom": -0.974, "structure_is_by_analogy": true}, {"formula": "LaCu", "space_group": "Pnma", "share_of_atoms": 0.143, "formation_energy_eV_per_atom": -0.162, "structure_is_from": "the Materials Project"}, {"formula": "La7Ge3", "space_group": "P6_3mc", "share_of_atoms": 0.079, "formation_energy_eV_per_atom": -0.696, "structure_is_from": "Alexandria"}], "energy_above_that_mixture_meV_per_atom": 42}, "structure": {"cell": {"a": 9.275, "c": 9.496}, "sites": [["La", "8g", 0.0676, 0.3152, 0.9424], ["La", "8g", 0.0724, 0.1856, 0.3146], ["Cu", "2a", 0, 0, 0], ["Ge", "2c", 0, 0.5, 0.25], ["Ge", "8g", 0.1244, 0.2508, 0.6267]], "relaxed_in": "r²SCAN", "before_relaxation": {"source": "a guess, made by putting other elements into a known structure and scaling its cell", "space_group": "I-4", "cell": {"a": 9.29, "c": 9.405}, "sites": [["La", "8g", 0.0693, 0.3213, 0.9429], ["La", "8g", 0.0722, 0.1849, 0.3128], ["Cu", "2a", 0, 0, 0], ["Ge", "2c", 0, 0.5, 0.25], ["Ge", "8g", 0.1245, 0.2499, 0.6267]]}}, "notes_on_the_results": {"notes": ["No lower state came from starting with parallel spins."]}, "run_times": {"relaxation_and_ground_state": ["The learned potential PET-MAD, first guess at the structure, which DFT may not use (14 atoms): 14 s on 4 vCPUs (Intel Xeon).", "r²SCAN single point, 2 runs (14 atoms): 24 s (108 k-points, light settings) and 33 s (3×3×3 k-mesh, spin-polarised) on 4 vCPUs (AMD EPYC).", "r²SCAN single point, 3 runs (14 atoms): from 16 s (6×6×6 k-mesh) to 24 s (108 k-points, spin-polarised, light settings) on 16 vCPUs (AMD EPYC), summing to 57 s.", "r²SCAN relaxation (14 atoms, 96 k-points, 5 steps): 21 s on 16 vCPUs (Intel Xeon).", "r²SCAN single point with band energies (14 atoms, 108 k-points, bands at 89 k-points): 28 s on 16 vCPUs (AMD EPYC).", "Together these used 33 vCPU-minutes."]}}